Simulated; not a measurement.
{"formula": "SrCa2SnSe4", "space_group": "P2/m", "property": "band gap under pressure", "method": {"name": "r²SCAN+rVV10, from cells of slightly less and more volume with the shape and atoms relaxed, at 0 K", "program": "dft", "known_error": "In our tests of r²SCAN on nine mostly stiff crystals without moments, the gap's dE/d ln V was on average 1.0 eV from the measured one and its dE/dP 7 meV per GPa, though a soft crystal's error per GPa can be many times that."}, "notes": ["The slopes leave out spin–orbit coupling, which can change them.", "The remaining notes are on the crystal's structure and ground state.", "The gap in r²SCAN+rVV10 is typically 20 to 30% too narrow, by our tests."], "caution": "Some of these results are doubtful; see the notes after them.", "values": {"gap_slope_with_pressure_meV_per_GPa": null, "gap_slope_with_log_volume_eV": null, "least_direct_gap_slope_with_log_volume_eV": 0.3, "hydrostatic_bulk_modulus_GPa": 52.1}, "structure": {"cell": {"a": 7.366, "b": 4.256, "c": 7.42, "beta": 109.37}, "sites": [["Sr", "1a", 0, 0, 0], ["Ca", "1f", 0, 0.5, 0.5], ["Ca", "1g", 0.5, 0, 0.5], ["Sn", "1e", 0.5, 0.5, 0], ["Se", "2m", 0.2496, 0, 0.7401], ["Se", "2n", 0.2567, 0.5, 0.2617]], "relaxed_in": "r²SCAN+rVV10", "starting_structure": "a calculated one from the Alexandria database"}, "ground_state": {"method": "r²SCAN+rVV10", "program": "dft", "energy_above_hull_meV_per_atom": 42, "band_gap_eV": 2.01, "band_gap_with_spin_orbit_eV": 1.97, "magnetic_order": "none"}, "notes_on_the_results": {"notes": ["With 2% less and more volume (steps of 0.02 in ln V), and the shape and atoms relaxed, the pressure changes by +1.09 and −1.00 GPa, which is a bulk modulus of 52.1 GPa. Each 1% of volume changes a by 0.34%, b by 0.35% and c by 0.31%, and the angles too.", "The r²SCAN+rVV10 gap changes by −51 meV when squeezed and by +12 meV when stretched. Those make no single slope, as the bottom of the conduction bands moves to another k-point when squeezed. The squeezed side alone gives a dE/d ln V of 2.57 eV and the stretched side 0.60, and neither counts as a result.", "The least direct gap changes by −7 meV when squeezed and by +5 meV when stretched, so its dE/d ln V is 0.30 eV and its dE/dP is −5.7 meV per GPa.", "A slope of under 1 eV in the volume is within the method's error, so even its sign is unsure."]}, "run_times": {"this_property": ["r²SCAN+rVV10 relaxation in a fixed cell, 7 runs (8 atoms, 168 k-points): from 7 s to 15 s (both of those: 3 steps) on 16 vCPUs (AMD EPYC), summing to 68 s.", "r²SCAN+rVV10 single point with band energies, 3 runs (8 atoms, 48 k-points): from 16 s to 17 s (both of those: bands at 56 k-points) on 4 vCPUs (AMD EPYC), summing to 49 s.", "Together these used 21 vCPU-minutes."]}}